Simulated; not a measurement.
{"formula": "Y6WO12", "space_group": "R-3", "property": "point defect", "of": {"defect": "Zr on Y's site"}, "method": {"name": "r²SCAN supercell at one k-point, searched from several starting structures in PBEsol, corrected for its size, and set against HSE06's band edges", "program": "VASP 6.6.1, with our DFT code for the band edges and the permittivity, and pydefect 0.10.1 for the correction", "known_error": "Twenty donors' levels were 0.15 eV from measured ones on average, but the seven deeper than 0.1 eV were 0.4 off and the worst 1.4; formation energies were 0.5 eV off for Schottky and Frenkel pairs, nearly all in halides, and a like calculation of neutral oxygen vacancies was 0.8 eV off."}, "notes": ["Charges from +1 to −1 were calculated, in a supercell of 76 atoms whose images lie 9.8 Å apart. There, at one mean-value k-point, away from Γ, VASP relaxed eight defect structures with PBEsol, and then, with r²SCAN, the best at each charge that the defect held. A relaxation stops, often at its first step in the second functional, once it is predicted to gain under 4 meV more in the first or 8 meV in the second, and that gain is counted. One that runs out of steps may have up to 50 meV left. The size correction (after Kumagai and Oba) uses a static permittivity of 17 to 25 by axis.", "Only the nearest neighbours are listed, so longer bonds may be left out. In such a compound of W, HSE06's gap may be too wide as well as too narrow, and the levels' depths err with it. The edges' error also passes into the formation energies of charged states, and of those with a shallow or localised carrier.", "The remaining notes are on the crystal's structure and ground state.", "In a wide-gap oxide of Ti, V, Nb, Ta, Mo or W, the gap in r²SCAN is typically 0 to 15% below the measured edge of absorption, by our tests."], "caution": "Some of these results are doubtful; see the notes after them.", "structure": {"cell": {"a": 9.762, "c": 9.324}, "sites": [["Y", "18f", 0.0419, 0.2545, 0.6439], ["W", "3a", 0, 0, 0], ["O", "18f", 0.0318, 0.2234, 0.4002], ["O", "18f", 0.0374, 0.1824, 0.8878]], "relaxed_in": "r²SCAN", "starting_structure": "a measured one from the Crystallography Open Database"}, "values": {"host_band_gap_eV": 4.53, "stable_charges": [1, 0], "further_charges_may_be_stable": true, "transition_levels": [{"charges": "+1/0", "above_valence_band_eV": 3.37, "below_conduction_band_eV": 1.16, "kind": "electron localised at the defect"}], "formation_energy_with_fermi_level_at_valence_band_top_eV": {"+1": -3.15, "0": 0.23}, "formation_energy_with_fermi_level_in_mid_gap_eV": -0.88, "growth_for_these_energies": {"favours_the_defect": "most", "chemical_potentials_from_elements_at_0_K_eV": {"Zr": -4.42, "Y": -4.57}, "in_equilibrium_with": ["elemental W", "solid Y₂WO₆ from the Materials Project", "solid Y₄Zr₃O₁₂ from the Materials Project"]}, "unpaired_electrons": {"+1": 0, "0": 1}, "capture_of_a_carrier": {"charge_before": 0, "captures": "hole", "zero_phonon_line_eV": 3.37, "relaxation_energy_eV": 1.01, "mean_phonon_energy_meV": 69, "huang_rhys_factor": 14.6, "classical_barrier_to_nonradiative_capture_eV": 1.37, "emission_peak_if_radiative_eV": 2.36, "emission_width_at_300_K_eV": 0.67}}, "ground_state": {"method": "r²SCAN", "program": "our DFT code", "energy_above_hull_meV_per_atom": 0, "magnetic_order": "none"}, "notes_on_the_results": {"notes": ["Aligned by the mean electrostatic potential, HSE06's valence-band top lies 0.75 eV below r²SCAN's, and its conduction-band bottom 0.39 eV above r²SCAN's, whose gap is 3.39 eV with the supercell's settings. These values leave out spin–orbit coupling, which narrows the ground state's gap by 0.09 eV. Unless it is said below, a deep level stays put while those edges move, so its depth changes by that edge's shift.", "At the level (+1/0) the electron is localised on a single W (one with 6 O neighbours). Its energy is taken from the orbital that it fills, in the distorted cell with that orbital empty, since r²SCAN would spread it out, and moves with the conduction-band bottom from r²SCAN to HSE06. It isn't known whether the defect can turn negative, since no starting structure put a second electron into the first one's distortion.", "At a charge of +1, it has 6 O at 2.06 to 2.28 Å, where Y had 6 O at 2.18 to 2.42 Å. At a charge of 0 the defect has the localised electron. 72% of its orbital is on one W. The W's 6 bonds to O, of 1.92 to 2.00 Å, lengthen by between 0.00 and 0.10 Å.", "At a charge of 0 the defect can capture a hole from the valence-band top, which frees 3.37 eV. The atoms then move, by 1.9 amu^½ Å in mass-weighted distance, and give 1.01 eV to phonons, so the emission peaks at 2.36 eV. Of that relaxation, 0.34 eV is the correction for the cell's size, mostly for the ions' polarisation beyond it. The motion and its forces are only those within the cell. By the forces that set off that motion, the phonons' mean energy is 69 meV, and so the Huang–Rhys factor is 15. That makes the band 0.62 eV wide at half its height in the cold, and 0.67 eV at 300 K. The two states' parabolas cross 1.4 eV up, which is the classical barrier to capture without light. Any error in HSE06's gap passes into these energies. Stiff modes rule the phonons' mean energy, so the Huang–Rhys factor is a lower bound. The hole is taken from its band's edge, though by this method it first traps itself in this crystal, by 0.74 eV, which would lower the zero-phonon line by as much. In our tests in GaN, this method's emission peaks were 0.15 to 0.9 eV too low.", "Where Zr has a partly filled d or f shell, its levels are less sure, since r²SCAN misplaces such a shell. At a charge of −1 the extra electrons spread widely from each of the search's usual starting structures that settled in PBEsol, whose conduction band lies too low. So four distorted starting structures were relaxed again at a k-point where that band lies 0.06 eV higher. None gave a settled structure with those electrons localised in the gap. A DX centre isn't ruled out.", "By this method an electron also traps itself in the perfect crystal, by 0.87 eV, so no more than the rest of its depth binds it to the defect.", "O₂ is taken as no richer than at 1000 K and 1 bar, and all else is at 0 K. With the Fermi level less than 3.15 eV above the valence-band top its energy is below zero, so it would form until it had pushed the Fermi level back."]}, "run_times": {"this_property": ["Our DFT code, r²SCAN single point (19 atoms, 54 k-points): 8 s on 4 vCPUs (Intel Xeon).", "Our DFT code, HSE06 single point with band energies (19 atoms, 3×3×3 k-mesh, bands at 4 k-points): 59 s on 16 vCPUs (AMD EPYC).", "Our DFT code, r²SCAN single point with band energies (19 atoms, 100 k-points, bands at 4 k-points): 12 s on 4 vCPUs (AMD EPYC).", "Our DFT code, r²SCAN DFPT Γ-point phonons, permittivity and Born charges with their ground state (19 atoms, 54 k-points, further k-points of its own for the field's response): 30 s on 16 vCPUs (AMD EPYC).", "pydefect, finite-size charge corrections, 14 runs: 2 to 5 s each on 4 vCPUs (AMD EPYC), summing to 36 s.", "Its runs, timed or not, include those on the perfect crystal, and any on an element, but not those behind its hull of competing phases."]}}